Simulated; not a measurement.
{"formula": "AcPdPt2Ga2", "space_group": "P-3m1", "property": "optical response and colour of a metal", "method": {"name": "r²SCAN", "program": "dft", "known_error": "In our tests on 21 metals, its reflectance near 633 nm missed the measured one by 4 percentage points in the median, but by 19 to 28 in copper, TiN and AuAl₂, and in an earlier test by 38 in VN."}, "notes": ["The spectrum is that of independent particles, without local fields or spin–orbit coupling. The free electrons' damping isn't calculated, but taken as 0.1 eV. The transitions between bands are smeared by 0.1 eV, and their lifetimes, which would smooth peaks and dips, are left out.", "A reflectance is a flat surface's at normal incidence, and the colour is that of its mirror reflection in daylight. They and ε are means over polarisations. The film is free-standing and has that mean ε, and the sunlight is AM1.5G. The sphere is far smaller than the wavelength, and a value for a range is a mean over photon energy.", "The lowest plasmon is taken as the first energy at which ε₁ rises through zero with an ε₂ under 2, or under 5 if that zero is sharp. The strongest peak of energy loss can lie far higher. Over 8 eV ε₁ often grazes zero, so the plasmon can be many eV wide, and another zero could have counted. Its energy hasn't been tested against measurement."], "structure": {"cell": {"a": 4.357, "c": 7.149}, "sites": [["Ac", "1a", 0, 0, 0], ["Pd", "1b", 0, 0, 0.5], ["Pt", "2d", "1/3", "2/3", 0.2931], ["Ga", "2d", "1/3", "2/3", 0.6587]], "relaxed_in": "r²SCAN", "starting_structure": "a calculated one from the Alexandria database"}, "values": {"unscreened_plasma_energy_of_free_electrons_eV": 4.8, "least_unscreened_plasma_energy_over_polarisations_eV": 2.87, "polarisation_of_plasmon_and_onset": "across c", "lowest_plasmon_eV": 12.87, "interband_onset_eV": null, "reflectance_percent": {"450 nm": 52, "550 nm": 58, "633 nm": 58, "650 nm": 60}, "permittivity_at_633_nm": {"ε1": -4.5, "ε2": 15}, "interband_ε2": {"0.5 eV": 77, "0.75 eV": 53, "1 eV": 37, "1.25 eV": 26, "1.5 eV": 21, "2 eV": 15, "3 eV": 7.9, "5 eV": 6.5}, "plasmonic_quality_−ε1/ε2_at_633_nm": 0.29, "colour_CIELAB": {"L*": 80, "a*": -2, "b*": 5, "C*": 5}, "sunlight_absorbed_by_an_opaque_piece_percent": 36, "daylight_through_a_10_nm_film_percent": 28, "width_of_hyperbolic_range_eV": 0.0, "absorption_of_a_small_sphere_in_water_um2_per_um3": {"400 to 700 nm": 23, "700 to 1350 nm": 4.3}, "mean_interband_ε2_from_800_to_2500_nm": 40}, "ground_state": {"method": "r²SCAN", "program": "dft", "energy_above_hull_meV_per_atom": 0, "magnetic_order": "none"}, "notes_on_the_results": {"notes": ["The free electrons' plasma energy is 4.80 eV (5.5 across c and 2.9 along c). The plasmon is given for light polarised across c, where the crystal conducts best. That polarisation's ε₁ first rises through zero at 3.43 eV, but with an ε₂ of 7.3 that is too damped to count as a plasmon. The lowest zero that is sharp, or has little loss, is the plasmon at 12.87 eV.", "For light polarised across c, the ε₂ of the transitions between bands is already over 1 at 0.3 eV, the lowest energy that is looked at, so no onset is given. A clear window, in which it stays under 1 just above the plasmon, is looked for only where the plasmon lies under 5 eV.", "At 633 nm, depending on the polarisation, it reflects 59% across c and 54% along c, a contrast of 5 points.", "The absorption of a small sphere of it in water has no strong, clear peak between 0.5 and 5 eV, but rises to 73 μm² per μm³ by 5 eV. The sphere's plasmon needs ε₁ near −3.5 and a small ε₂.", "From 0.39 eV to 1.83 eV, ε₁ is negative for one polarisation and positive for another, and that is the widest of several such stretches. But to count as hyperbolic it has to be larger in size than ε₂ in both, and no such range is 0.05 eV wide. Within that stretch it comes nearest at 0.72 eV, where ε is −56 + 71i across c and 20 + 37i along c."]}, "run_times": {"this_property": ["r²SCAN single point with independent-particle optics (6 atoms, 600 k-points, 62 empty bands, k·p interpolation between the k-points): 41 min on 4 vCPUs (Intel Xeon)."]}}